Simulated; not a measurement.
{"material": "amorphous C₈₃Si₁₇ at 2.318 g/cm³", "family": "covalent amorphous films", "design": {"base": "C", "second": "Si", "second_percent": 17, "third": null, "third_percent": 0, "fourth": null, "fourth_percent": 0, "packing": 77}, "nominal_atomic_percent": {"C": 83.0, "Si": 17.0}, "method": "One cell of this glass, which learned potentials quenched from the melt and DFT then relaxed. One cell's values scatter about the glass's. Springs hindered gas molecules from forming while it was hot, and where there is Si they also hinder any O from bonding to C or H. The density is an input. So fast a quench leaves far more dangling bonds than a real film has, and the composition may really crystallise or unmix. VASP then calculated the cells in r²SCAN+rVV10 at one k-point, without spin. A learned potential proposes how the ions follow a strain or a field, and directions in which it slides are pinned. That can leave one cell's modulus a fifth too high. The moduli are Voigt's averages, an upper bound. Neighbours are counted within 0.4 Å of the sum of their covalent radii but not across four-membered rings, and their means are over the atoms other than hydrogen. The mean bond length averages each kind of bond's median, and leaves out bonds to hydrogen. The formation energy is from the elements' crystals and molecules, with no correction. The electrons' responses are plain r²SCAN's. The spectrum is of independent electrons on a finer mesh, with the empty bands raised by HSE06's shift. The index is at 633 nm, from ε∞ in a finite field, with that spectrum's dispersion.", "check_against_measurements": {"summary": "Against measurements on deposited films, at their measured densities, this method's mean error, and its root-mean-square error in a change, were: Young's modulus 15% high and 31% (9 cases, and 4 with no value); index 31% high and 76% (10 cases, and 7 with no value); dielectric constant κ 4% low and 23% (13 cases, and 1 with no value). Over amorphous materials of all sorts, they were 1% high and 2% for 50 bond lengths, and 1% high and 13% for 53 coordination numbers. The index did no better than predicting no change. No formation energy or thermal conductivity was compared.", "properties": {"Young's modulus": {"bar": "missed, with an error in a change of 31%, against a bar of 22% and 143% for predicting no change", "least_change_taken_as_resolved": "37%"}, "dielectric constant κ": {"bar": "missed, with an error in a change of 23%, against a bar of 15% and 40% for predicting no change", "least_change_taken_as_resolved": "27%"}, "mean bond length": {"bar": "missed, with an error in a change of 2.7% among films, against a bar of 2% and 22% for predicting no change", "least_change_taken_as_resolved": "4%"}, "mean coordination number": {"bar": "missed, with an error in a change of 13% (15% among films), against a bar of 10% and 69% for predicting no change", "least_change_taken_as_resolved": "17%"}}, "failed": {"refractive index": "an error in a change of 76%, against a bar of 3.5% and 18% for predicting no change"}}, "atoms_in_the_cell": {"C": 83, "Si": 17}, "density_g_per_cm3": 2.318, "youngs_modulus_gpa": 226.0, "mean_coordination": 3.28, "mean_bond_length_angstrom": 1.631, "formation_energy_ev_per_atom": 0.559, "pressure_gpa": -6.174, "bulk_modulus_gpa": 139.765, "shear_modulus_gpa": 91.833, "hse06_gap_between_levels_at_gamma_ev": 0.359, "failures": ["It gave no response to a field. Its gap in r²SCAN is under 0.25 eV, which is too narrow for a finite field."], "structure_from_the_learned_potential": {"cubic_cell_side_angstrom": 10.184, "positions_angstrom": {"C": [[5.597, 9.287, 5.888], [8.086, 2.112, 0.695], [1.18, 6.177, 6.514], [8.839, 3.302, 0.209], [6.29, 3.45, 4.419], [7.42, 10.069, 4.616], [4.458, 6.363, 2.109], [7.474, 4.053, 3.868], [7.039, 7.944, 8.919], [0.584, 8.846, 5.04], [3.307, 2.774, 0.2], [4.18, 8.748, 6.264], [3.668, 2.217, 9.038], [6.019, 8.182, 3.598], [3.542, 4.941, 6.523], [2.163, 7.331, 6.364], [0.01, 6.149, 7.61], [9.628, 3.168, 9.173], [5.642, 7.511, 8.79], [9.649, 8.677, 8.028], [2.504, 2.083, 8.229], [7.305, 1.615, 9.589], [2.967, 8.342, 1.686], [7.686, 5.66, 8.392], [7.888, 6.604, 3.777], [6.605, 0.244, 9.465], [4.069, 7.695, 2.342], [7.502, 9.286, 9.12], [2.901, 10.174, 4.407], [6.191, 1.795, 2.434], [7.876, 3.58, 2.634], [9.415, 7.273, 8.114], [1.851, 7.802, 1.016], [8.244, 5.312, 4.259], [8.776, 9.633, 8.633], [4.903, 8.644, 2.901], [5.718, 3.93, 5.67], [9.505, 5.145, 4.881], [6.593, 5.275, 1.246], [4.609, 9.361, 0.271], [4.473, 8.247, 9.449], [5.085, 1.931, 8.727], [8.843, 7.646, 3.928], [4.385, 1.959, 4.122], [10.083, 8.832, 2.124], [1.547, 3.773, 5.837], [3.514, 9.668, 1.321], [6.403, 9.064, 4.718], [0.511, 7.706, 1.562], [5.639, 2.421, 3.634], [3.552, 7.34, 6.631], [4.496, 10.121, 2.533], [6.629, 4.35, 6.706], [3.636, 2.86, 5.03], [0.099, 6.28, 5.333], [4.19, 6.181, 7.095], [3.933, 0.715, 3.712], [2.112, 4.914, 6.384], [9.946, 7.576, 4.801], [4.289, 3.891, 5.812], [0.548, 10.157, 1.995], [5.567, 0.561, 8.069], [8.934, 8.876, 3.078], [6.461, 5.412, 7.743], [8.402, 10.092, 3.483], [2.24, 2.841, 5.033], [3.039, 9.286, 5.422], [4.005, 3.83, 0.736], [1.442, 4.787, 2.04], [5.397, 6.344, 7.891], [5.682, 0.045, 0.472], [6.127, 2.546, 9.429], [1.229, 2.223, 4.071], [2.005, 2.261, 0.773], [6.586, 6.957, 3.173], [1.841, 8.515, 5.705], [7.341, 2.459, 1.944], [5.896, 6.13, 2.169], [5.584, 0.674, 1.78], [8.048, 6.975, 8.617], [7.263, 0.73, 5.775], [7.867, 3.712, 6.799], [6.17, 0.236, 6.62]], "Si": [[8.834, 1.401, 8.41], [9.083, 4.583, 7.926], [0.499, 9.6, 6.849], [1.144, 0.256, 3.862], [3.133, 5.232, 1.458], [0.127, 5.933, 1.843], [1.146, 2.547, 9.334], [5.711, 4.007, 0.304], [4.111, 9.503, 8.049], [2.046, 0.316, 8.357], [8.432, 2.075, 6.223], [10.112, 3.334, 5.108], [9.282, 1.268, 2.198], [1.909, 0.361, 0.72], [8.415, 4.741, 1.311], [1.058, 2.96, 2.277], [2.943, 7.018, 9.931]]}}, "structure_relaxed_by_dft": {"cubic_cell_side_angstrom": 10.184, "positions_angstrom": {"C": [[5.592, 9.276, 5.909], [7.954, 2.277, 0.54], [1.187, 6.157, 6.502], [8.833, 3.294, 0.172], [6.338, 3.447, 4.406], [7.446, 10.036, 4.694], [4.474, 6.367, 2.11], [7.539, 4.02, 3.851], [7.023, 7.946, 8.938], [0.603, 8.83, 5.059], [3.28, 2.833, 0.151], [4.174, 8.758, 6.287], [3.629, 2.232, 9.017], [6.047, 8.177, 3.618], [3.561, 4.927, 6.506], [2.179, 7.307, 6.323], [0.035, 6.173, 7.655], [9.596, 3.151, 9.086], [5.627, 7.506, 8.815], [9.615, 8.7, 8.036], [2.45, 2.048, 8.234], [7.242, 1.65, 9.519], [2.994, 8.358, 1.727], [7.684, 5.659, 8.414], [7.904, 6.583, 3.772], [6.552, 0.261, 9.432], [4.103, 7.702, 2.368], [7.475, 9.308, 9.128], [2.931, 10.173, 4.4], [6.251, 1.759, 2.431], [7.991, 3.525, 2.647], [9.407, 7.285, 8.138], [1.895, 7.718, 1.108], [8.28, 5.292, 4.238], [8.758, 9.655, 8.675], [4.923, 8.658, 2.938], [5.755, 3.952, 5.643], [9.538, 5.127, 4.86], [6.588, 5.22, 1.232], [4.578, 9.369, 0.274], [4.448, 8.219, 9.459], [5.016, 1.913, 8.691], [8.844, 7.635, 3.951], [4.419, 1.97, 4.102], [10.073, 8.821, 2.152], [1.57, 3.731, 5.864], [3.488, 9.674, 1.328], [6.429, 9.026, 4.765], [0.524, 7.684, 1.629], [5.696, 2.404, 3.613], [3.567, 7.325, 6.593], [4.521, 10.121, 2.555], [6.65, 4.376, 6.687], [3.679, 2.851, 5.024], [0.121, 6.257, 5.319], [4.212, 6.182, 7.071], [3.961, 0.719, 3.712], [2.126, 4.89, 6.406], [9.943, 7.559, 4.832], [4.313, 3.897, 5.797], [0.494, 10.169, 2.002], [5.527, 0.548, 8.079], [8.939, 8.861, 3.109], [6.472, 5.416, 7.743], [8.465, 10.077, 3.613], [2.281, 2.811, 5.062], [3.049, 9.283, 5.421], [3.926, 3.943, 0.613], [1.42, 4.776, 2.11], [5.402, 6.343, 7.89], [5.668, 0.037, 0.469], [6.049, 2.569, 9.348], [1.267, 2.213, 4.096], [1.978, 2.284, 0.765], [6.609, 6.945, 3.161], [1.859, 8.495, 5.683], [7.515, 2.312, 1.959], [5.906, 6.115, 2.164], [5.602, 0.665, 1.782], [8.039, 6.983, 8.642], [7.23, 0.741, 5.808], [7.89, 3.74, 6.754], [6.136, 0.24, 6.635]], "Si": [[8.778, 1.407, 8.365], [9.103, 4.607, 7.904], [0.393, 9.652, 6.838], [1.164, 0.218, 3.868], [3.076, 5.309, 1.458], [0.111, 5.908, 1.812], [1.114, 2.603, 9.335], [5.663, 4.108, 0.151], [4.072, 9.499, 8.07], [1.99, 0.275, 8.34], [8.421, 2.087, 6.197], [10.135, 3.314, 5.102], [9.285, 1.296, 2.463], [1.857, 0.379, 0.715], [8.408, 4.729, 1.308], [1.053, 2.946, 2.307], [2.793, 7.035, 9.771]]}}, "run_times": ["melt and quenches on learned NEPs in LAMMPS, and an anneal on PET-MAD-S 1.6, 6 runs (100 atoms): 4,067 to 4,321 s each on 4 vCPUs (AMD EPYC, Intel Xeon).", "r²SCAN+rVV10 relaxation in VASP, 3 runs (100 atoms): 319 to 425 s each on 16 vCPUs (AMD EPYC, Intel Xeon).", "a step, with no result, 2 runs: 29 to 31 s each on 16 vCPUs (Intel Xeon).", "r²SCAN+rVV10 elastic constants in VASP, 3 runs (100 atoms): 480 to 974 s each on 16 vCPUs (AMD EPYC, Intel Xeon).", "HSE06 levels in VASP, 2 runs (100 atoms): 63 to 77 s each on 16 vCPUs (AMD EPYC, Intel Xeon).", "r²SCAN optical spectrum in VASP, 2 runs (100 atoms): 191 to 491 s each on 16 vCPUs (Intel Xeon)."]}